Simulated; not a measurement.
{"formula": "Au4Sn5Bi", "space_group": "Immm", "property": "relaxed structure and formation energy", "method": {"name": "r²SCAN", "program": "our DFT code", "known_error": "On alloys and other crystals with few anions or none in our tests, it missed measured formation enthalpies by 0.05 eV per atom and volumes by 1.5% on average. Its competing phases and elements may have used any of our builds. Put on one zero, their energies agreed within 0.13 meV per atom in nine of ten, but about one magnetic run in fifty ended in another state."}, "notes": ["The values with spin–orbit coupling rest on a further run, with no atom moved and the spins started along c. All the others leave it out. In our tests on six compounds, our DFT code and VASP differed by 0.01 eV per atom on average in the coupling's effect on the formation energy.", "The hull is built from a list of measured and predicted phases of these elements, in the same method. Most of those were relaxed by a learned potential and then loosely by DFT, which in a few left the potential's cell as it was.", "In our tests the cohesive energies of 22 transition metals missed by 0.4 eV per atom on average, and a compound carries its elements' errors in proportion.", "Without spin–orbit coupling, which lowers free atoms of Tl, Pb, Bi and Po, the cohesive energy is too high.", "The states at the Fermi level are averaged over about 0.1 eV.", "A label such as Au1 counts that element's sites, in the structure's order.", "The formation energy is relative to fcc Au, grey Sn and rhombohedral Bi.", "Our list of phases has no other structure of this formula, so none was compared.", "r²SCAN puts grey tin, the reference for Sn, about 0.1 eV per atom too far below white tin, the metal (against the real difference in Mehl et al., arXiv:2010.07168). So a metal's formation energy can be about 0.1 eV too high for each Sn atom, as our fit to measured intermetallics also finds, with a wide scatter. That changes its energy above the hull only where elemental Sn is a competing phase."], "caution": "Some of these results are doubtful; see the notes after them.", "values": {"formation_energy_eV_per_atom": -0.013, "energy_above_hull_meV_per_atom": 97, "cohesive_energy_eV_per_atom": 3.24, "band_gap_eV": 0.0, "states_at_fermi_level_per_eV_per_atom": 0.45, "unenhanced_sommerfeld_coefficient_mJ_per_K2_per_mol_of_atoms": 1.07, "density_g_per_cm3": 10.12, "volume_Å3_per_atom": 26.09, "magnetic_order": "antiferromagnetic", "kind_of_order_is_decided_in_this_method": true, "net_moment_μB_per_formula_unit": 0.0, "formation_energy_with_spin_orbit_eV_per_atom": -0.028, "band_gap_with_spin_orbit_eV": 0.0, "states_at_fermi_level_with_spin_orbit_per_eV_per_atom": 0.51, "dimensions_of_bonding": 3, "is_polar": false, "nearest_neighbours_Å": {"Au–Sn": 2.74, "Au–Bi": 2.93}, "neighbours": {"Au1": "4 Sn (2 at 2.74 and 2 at 2.87 Å) and 2 Bi at 2.93 Å", "Au2": "7 Sn (6 at 2.81 and 1 at 3.28 Å)", "Sn1": "6 Au (4 at 2.87 and 2 at 3.28 Å)", "Sn2": "4 Au (1 at 2.74 and 3 at 2.81 Å) and 3 Sn (1 at 3.29 and 2 at 3.31 Å)", "Bi": "4 Au at 2.93 Å [square, angles 82 to 98°]"}, "shortest_distances_of_other_pairs_Å": {"Au–Au": 3.66, "Sn–Bi": 3.75}, "lowest_mixture_of_other_formulas": [{"formula": "Au2Sn3", "space_group": "Pnma", "share_of_atoms": 0.5, "formation_energy_eV_per_atom": -0.115, "structure_is_from": "our own calculations"}, {"formula": "AuSn", "space_group": "P6_3/mmc", "share_of_atoms": 0.4, "formation_energy_eV_per_atom": -0.13, "structure_is_from": "the Materials Project"}, {"formula": "Bi", "share_of_atoms": 0.1}], "energy_above_that_mixture_meV_per_atom": 97}, "structure": {"cell": {"a": 4.413, "b": 7.51, "c": 15.747}, "sites": [["Au", "4g", 0, 0.2563, 0], ["Au", "4i", 0, 0, 0.2915], ["Sn", "2c", 0.5, 0.5, 0], ["Sn", "8l", 0, 0.2812, 0.1733], ["Bi", "2b", 0, 0.5, 0.5]], "relaxed_in": "r²SCAN", "before_relaxation": {"source": "a calculated one from the Alexandria database", "space_group": "C2/m", "cell": {"a": 15.783, "b": 4.587, "c": 7.5, "beta": 104.46}, "sites": [["Au", "4i", 0.1953, 0, 0.239], ["Au", "4i", 0.4781, 0, 0.2328], ["Sn", "2a", 0, 0, 0], ["Sn", "4i", 0.3189, 0, 0.9876], ["Sn", "4i", 0.3421, 0, 0.5535], ["Bi", "2c", 0, 0, 0.5]]}}, "notes_on_the_results": {"notes": ["DFT reaches this structure both by itself and after a learned potential has taken the relaxation's first steps. No distortion of lower symmetry was looked for, except any that an order of spins or orbitals brings, so the crystal may be unstable against one.", "The crystal's relaxation began in space group C2/m with 10 atoms in the primitive cell, and ended within 0.03 Å of the higher symmetry of space group Immm.", "DFT often gives a metal weak moments that the real one lacks, so this one's may not be real.", "The moments vanish in a run with spin–orbit coupling, so the magnetic order that is given may exist only without it."]}, "run_times": {"relaxation_and_ground_state": ["The learned potential PET-MAD, first guess at the structure, which DFT may not use (10 atoms): 10 s on 4 vCPUs (AMD EPYC).", "Our DFT code, r²SCAN single point, 6 runs (10 atoms): from 11 s (36 k-points, spin-polarised) to 28 s (384 k-points) on 4 vCPUs (Intel Xeon), summing to 1.9 min.", "Our DFT code, r²SCAN single point, 14 runs (spin-polarised): from 7 s (10 atoms, 135 k-points, light settings) to 73 s (20 atoms, 216 k-points) on 16 vCPUs, summing to 6.4 min.", "Our DFT code, r²SCAN relaxation, 14 runs: from 4 s (10 atoms, 60 k-points, 3 steps) to 58 s (20 atoms, 216 k-points, spin-polarised, 4 steps) on 16 vCPUs, summing to 6.9 min.", "Our DFT code, r²SCAN single point with band energies (20 atoms, 216 k-points, bands at 125 k-points, spin-polarised): 61 s on 16 vCPUs (AMD EPYC).", "Our DFT code, r²SCAN single point with density of states (20 atoms, 40 k-points, 320-point k-mesh for the density of states, spin-polarised): 26 s on 16 vCPUs (AMD EPYC).", "Our DFT code, r²SCAN+SOC single point with density of states, 2 runs (20 atoms, 40 k-points, 320-point k-mesh for the density of states): 3.9 to 5.8 min each on 16 vCPUs (Intel Xeon).", "Our DFT code, r²SCAN+SOC single point with density of states (20 atoms, 40 k-points, 320-point k-mesh for the density of states): 23 min on 32 vCPUs (Intel Xeon).", "Together these used 19 vCPU-hours."]}}